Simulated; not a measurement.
{"formula": "Li4MnCl6F", "space_group": "I-4m2", "property": "band gap", "method": {"name": "HSE06, without phonons or spin–orbit coupling", "program": "dft", "known_error": "In our tests on 44 magnetic insulators of 3d metals, HSE06 missed the measured gap, mostly an edge of absorption, by 0.7 eV on average, and was usually too wide."}, "notes": ["The least direct gap is taken within one spin.", "HSE06 can hold up moments and open a false gap in a compound that is really a metal, as many with one d electron or a mixed valence are.", "Coordinates of k are in the reciprocal axes of the conventional cell.", "The remaining notes are on the crystal's structure and ground state.", "r²SCAN+U can choose the wrong magnetic order, or give one to a crystal that really has none.", "With a U, an order of the d orbitals can distort a crystal far more than it really does."], "structure": {"cell": {"a": 6.979, "c": 10.641}, "sites": [["Li", "8i", 0.2832, 0, 0.6473], ["Mn", "2a", 0, 0, 0], ["Cl", "4e", 0, 0, 0.242], ["Cl", "8g", 0.236, 0.236, 0], ["F", "2c", 0, 0.5, 0.25]], "relaxed_in": "r²SCAN+U (U = 1.7 eV on Mn)", "starting_structure": "a calculated one, made by putting other elements into a structure from the Materials Project or the Crystallography Open Database and relaxing it with the learned potential PET-OMat"}, "values": {"band_gap_eV": 1.38, "gap_type": "indirect", "valence_top_at": "Γ", "conduction_bottom_at": "zone-boundary point k = (0.5, 0.5, 0.5)", "least_direct_gap_eV": 1.54, "least_direct_gap_at": "zone-boundary point k = (0.5, 0.5, 0.5)", "sizes_of_the_largest_moments_within_atomic_spheres_μB": {"Mn": 3.77}}, "ground_state": {"method": "r²SCAN+U", "program": "dft", "energy_above_hull_meV_per_atom": 53, "band_gap_eV": 0.32, "magnetic_order": "ferromagnetic"}, "notes_on_the_results": {"notes": ["Both edges belong to the majority spin.", "The remaining notes are on the crystal's structure and ground state.", "The crystal's relaxation began in space group F-43m with 12 atoms in the primitive cell, and didn't keep that symmetry.", "The gap depends on the magnetic order: on the k-points of the final runs in r²SCAN+U, an order with opposed spins at +5.6 meV per Mn has a gap about 0.4 eV wider than the given order's."]}, "run_times": {"this_property": ["HSE06 single point with band energies (12 atoms, 3×3×3 k-mesh, bands at 4 k-points, spin-polarised): 76 s on 16 vCPUs (Intel Xeon)."]}}